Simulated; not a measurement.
{"formula": "V6NiGe", "space_group": "Pm-3", "property": "relaxed structure and formation energy", "method": {"name": "r²SCAN", "program": "dft", "known_error": "On magnetic metals in our tests, it missed measured formation enthalpies by 0.08 eV per atom and volumes by 2% on average. Its competing phases and elements may have used one too. Put on one zero, their energies agreed within 0.13 meV per atom in nine of ten, but about one magnetic run in fifty ended in another state."}, "notes": ["A learned potential took the relaxation's first steps, and DFT finished it. No distortion of lower symmetry was looked for, except any that an order of spins or orbitals brings, so the crystal may be unstable against one.", "The hull is built from a list of measured and predicted phases of these elements, in the same method. Most of those were relaxed by a learned potential and then loosely by DFT, which in a few left the potential's cell as it was.", "In our tests the cohesive energies of 22 transition metals missed by 0.4 eV per atom on average, and a compound carries its elements' errors in proportion.", "The states at the Fermi level are averaged over about 0.1 eV.", "The formation energy is relative to bcc V, ferromagnetic fcc Ni and diamond Ge.", "Our list of phases has no other structure of this formula, so none was compared."], "caution": "Some of these results are doubtful; see the notes after them.", "structure": {"cell": {"a": 4.692}, "sites": [["V", "6f", 0.2443, 0, 0.5], ["Ni", "1a", 0, 0, 0], ["Ge", "1b", 0.5, 0.5, 0.5]], "relaxed_in": "r²SCAN", "before_relaxation": {"source": "a calculated one from the Open Quantum Materials Database", "space_group": "Pm-3", "cell": {"a": 4.694}, "sites": [["V", "6f", 0.2429, 0, 0.5], ["Ni", "1a", 0, 0, 0], ["Ge", "1b", 0.5, 0.5, 0.5]]}}, "values": {"formation_energy_eV_per_atom": -0.245, "energy_above_hull_meV_per_atom": 32, "cohesive_energy_eV_per_atom": 4.82, "band_gap_eV": 0.0, "states_at_fermi_level_per_eV_per_atom": 1.0, "unenhanced_sommerfeld_coefficient_mJ_per_K2_per_mol_of_atoms": 2.36, "density_g_per_cm3": 7.03, "volume_Å3_per_atom": 12.91, "magnetic_order": "ferromagnetic", "kind_of_order_is_decided_in_this_method": true, "net_moment_μB_per_formula_unit": 3.08, "dimensions_of_bonding": 3, "is_polar": false, "nearest_neighbours_Å": {"V–V": 2.29, "V–Ni": 2.61, "V–Ge": 2.63}, "neighbours": {"V": "10 V (1 at 2.29, 1 at 2.40 and 8 at 2.87 Å), 2 Ni at 2.61 Å and 2 Ge at 2.63 Å", "Ni": "12 V at 2.61 Å [icosahedron]", "Ge": "12 V at 2.63 Å [icosahedron]"}, "lowest_mixture_of_other_formulas": [{"formula": "V3Ge", "space_group": "Pm-3n", "share_of_atoms": 0.5, "formation_energy_eV_per_atom": -0.384, "structure_is_from": "the Materials Project"}, {"formula": "V3Ni", "space_group": "Pm-3n", "share_of_atoms": 0.5, "formation_energy_eV_per_atom": -0.17, "structure_is_from": "the Materials Project"}], "energy_above_that_mixture_meV_per_atom": 32}, "notes_on_the_results": {"notes": ["The relaxed crystal is itself among the listed phases, one from OQMD.", "DFT often gives a metal weak moments that the real one lacks, so this one's may not be real."]}, "run_times": {"relaxation_and_ground_state": ["The learned potential PET-OMat, first guess at the structure, which DFT may not use (8 atoms): 9 s on 4 vCPUs (Intel Xeon).", "r²SCAN single point, 4 runs (8 atoms): from 4 s (5×5×5 k-mesh, spin-polarised) to 11 s (864 k-points, spin-polarised) on 4 vCPUs, summing to 33 s.", "r²SCAN single point, 4 runs (16 atoms, spin-polarised): from 8 s to 30 s (both of those: 6×6×6 k-mesh, light settings) on 16 vCPUs, summing to 66 s.", "r²SCAN relaxation (8 atoms, 432 k-points, spin-polarised, 5 steps): 13 s on 16 vCPUs (AMD EPYC).", "r²SCAN relaxation (16 atoms, 432 k-points, spin-polarised, 5 steps): 5 s on one H100 GPU.", "r²SCAN single point, 4 runs (8 atoms, 432 k-points, spin-polarised, light settings): 12 s to 5.0 min each on 4 vCPUs, summing to 11 min.", "r²SCAN single point, 2 runs (spin-polarised, light settings): 40 s (8 atoms, 432 k-points) and 62 s (16 atoms, 216 k-points) on 16 vCPUs (AMD EPYC).", "r²SCAN single point with band energies (8 atoms, 864 k-points, bands at 121 k-points, spin-polarised): 21 s on 4 vCPUs (AMD EPYC 9R45).", "Together these used 97 vCPU-minutes and 5 s of an H100."]}}